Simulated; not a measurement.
{"formula": "Y3In3Al2", "space_group": "Cmcm", "property": "optical response and colour of a metal", "method": {"name": "r²SCAN", "program": "dft", "known_error": "In our tests on 21 metals, its reflectance near 633 nm missed the measured one by 4 percentage points in the median, but by 19 to 28 in copper, TiN and AuAl₂, and in an earlier test by 38 in VN."}, "notes": ["The spectrum is that of independent particles, without local fields or spin–orbit coupling. The free electrons' damping isn't calculated, but taken as 0.1 eV. The transitions between bands are smeared by 0.1 eV, and their lifetimes, which would smooth peaks and dips, are left out.", "A reflectance is a flat surface's at normal incidence, and the colour is that of its mirror reflection in daylight. They and ε are means over polarisations. The film is free-standing and has that mean ε, and the sunlight is AM1.5G. The sphere is far smaller than the wavelength, and a value for a range is a mean over photon energy.", "The lowest plasmon is taken as the first energy at which ε₁ rises through zero with an ε₂ under 2, or under 5 if that zero is sharp. The strongest peak of energy loss can lie far higher. Over 8 eV ε₁ often grazes zero, so the plasmon can be many eV wide, and another zero could have counted. Its energy hasn't been tested against measurement."], "structure": {"cell": {"a": 4.527, "b": 11.228, "c": 15.416}, "sites": [["Y", "4c", 0, 0.1508, 0.25], ["Y", "8f", 0, 0.4262, 0.1132], ["In", "4c", 0, 0.8708, 0.25], ["In", "8f", 0, 0.1228, 0.038], ["Al", "8f", 0, 0.2856, 0.612]], "relaxed_in": "r²SCAN", "starting_structure": "a calculated one from the Alexandria database"}, "values": {"unscreened_plasma_energy_of_free_electrons_eV": 2.64, "least_unscreened_plasma_energy_over_polarisations_eV": 2.4, "polarisation_of_plasmon_and_onset": "along c", "lowest_plasmon_eV": 12.86, "interband_onset_eV": null, "reflectance_percent": {"450 nm": 48, "550 nm": 51, "633 nm": 52, "650 nm": 52}, "permittivity_at_633_nm": {"ε1": 1.3, "ε2": 20}, "interband_ε2": {"0.5 eV": 63, "0.75 eV": 41, "1 eV": 31, "1.25 eV": 25, "1.5 eV": 21, "2 eV": 20, "3 eV": 16, "5 eV": 8.4}, "colour_CIELAB": {"L*": 77, "a*": 1, "b*": 2, "C*": 2}, "sunlight_absorbed_by_an_opaque_piece_percent": 45, "daylight_through_a_10_nm_film_percent": 26, "width_of_hyperbolic_range_eV": 0.0, "absorption_of_a_small_sphere_in_water_um2_per_um3": {"400 to 700 nm": 15, "700 to 1350 nm": 6.0}, "mean_interband_ε2_from_800_to_2500_nm": 33}, "ground_state": {"method": "r²SCAN", "program": "dft", "energy_above_hull_meV_per_atom": 53, "magnetic_order": "none"}, "notes_on_the_results": {"notes": ["The free electrons' plasma energy is 2.64 eV (2.5 along a, 2.4 along b and 3.0 along c). The plasmon is given for light polarised along c, where the crystal conducts best. That polarisation's ε₁ first rises through zero at 1.74 eV, but with an ε₂ of 17 that is too damped to count as a plasmon. The lowest zero that is sharp, or has little loss, is the plasmon at 12.86 eV.", "For light polarised along c, the ε₂ of the transitions between bands is already over 1 at 0.3 eV, the lowest energy that is looked at, so no onset is given. A clear window, in which it stays under 1 just above the plasmon, is looked for only where the plasmon lies under 5 eV.", "At 633 nm, by axis, ε is 4.6 + 18i along a, −1.3 + 24i along b and 0.61 + 17i along c. Depending on the polarisation, it reflects 49% along a, 58% along b and 51% along c, a contrast of 9 points.", "The absorption of a small sphere of it in water has no strong, clear peak between 0.5 and 5 eV, but rises to 64 μm² per μm³ by 5 eV. The sphere's plasmon needs ε₁ near −3.5 and a small ε₂.", "From 0.58 eV to 1.73 eV, ε₁ is negative for one polarisation and positive for another, and that is the widest of several such stretches. But to count as hyperbolic it has to be larger in size than ε₂ in both, and no such range is 0.05 eV wide. Within that stretch it comes nearest at 0.84 eV, where ε is −3.3 + 38i along a, 8.3 + 37i along b and −23 + 40i along c."]}, "run_times": {"this_property": ["r²SCAN single point with independent-particle optics (16 atoms, 160 k-points, 40-point k-mesh for the optics, 219 bands, k·p interpolation between the k-points): 29 s on 16 vCPUs (AMD EPYC)."]}}